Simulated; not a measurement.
{"formula": "Tl3InV2F9", "space_group": "C2/m", "property": "band gap", "method": {"name": "HSE06, without phonons or spin–orbit coupling", "program": "dft", "known_error": "In our tests HSE06 left no gap in two magnets that are measured to have one of about 1 eV or more."}, "notes": ["The calculation keeps the crystal's symmetry, so it could miss a gap that needs orbitals or charges to order, or atoms to pair.", "The remaining notes are on the crystal's structure and ground state.", "r²SCAN+U can choose the wrong magnetic order, or give one to a crystal that really has none.", "With a U, an order of the d orbitals can distort a crystal far more than it really does."], "caution": "The crystal's structure or ground state is in some doubt; see the notes after the results.", "structure": {"cell": {"a": 10.489, "b": 5.921, "c": 8.064, "beta": 90.25}, "sites": [["Tl", "2a", 0, 0, 0], ["Tl", "4i", 0.3326, 0, 0.3241], ["In", "2c", 0, 0, 0.5], ["V", "4i", 0.3307, 0, 0.86], ["F", "2b", 0, 0.5, 0], ["F", "4e", 0.25, 0.25, 0], ["F", "4i", 0.1733, 0, 0.7219], ["F", "8j", 0.0974, 0.2649, 0.2805]], "relaxed_in": "r²SCAN+U (U = 1 eV on V)", "starting_structure": "a calculated one from the Alexandria database"}, "values": {"band_gap_eV": 0.0, "sizes_of_the_largest_moments_within_atomic_spheres_μB": {"V": 1.86}}, "ground_state": {"method": "r²SCAN+U", "program": "dft", "energy_above_hull_meV_per_atom": 64, "band_gap_eV": 0.0, "band_gap_with_spin_orbit_eV": 0.0, "magnetic_order": "antiferromagnetic"}, "notes_on_the_results": {"notes": ["The bands touch, cross or nearly do, so any gap is under 0.05 eV.", "The band edges aren't followed once the gap has closed, so how far the bands overlap or have crossed is unknown.", "The remaining notes are on the crystal's structure and ground state.", "The crystal's relaxation began in space group P-3m1 with 15 atoms in the primitive cell, and didn't keep that symmetry.", "The ground state's Fermi level lies about 0.3 eV above a gap of about 0.4 eV, with 2 electrons between them for every 30 atoms, and about 0.2 eV below a gap of about 0.8 eV, with 2 holes between them for every 30 atoms.", "The crystal comes out as a metal with its U, which suits insulators: a U favours moments, and an order of charges or orbitals that would open a gap can be missed."]}, "run_times": {"this_property": ["HSE06 single point with band energies, 2 runs (30 atoms, 36 k-points, bands at 7 k-points, spin-polarised): 2.2 min each on 32 vCPUs (Intel Xeon).", "PBEsol+U single point, 2 runs (30 atoms, 9 k-points, spin-polarised): 17 to 18 s each on 4 vCPUs (Intel Xeon).", "PBEsol+U search for the lowest filling of the orbitals (30 atoms, 9 k-points, spin-polarised, light settings): 1.9 min on 4 vCPUs (Intel Xeon).", "Together these used 2.5 vCPU-hours."]}}